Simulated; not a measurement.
{"formula": "FeNb4S8", "space_group": "P6_3/mmc", "property": "surface energy and work function", "of": {"face": "(1 0 -1 0)", "termination": "half a plane of Nb, with 2 S at 0.93 Å, 2 S at 1.90 Å, FeNb2 at 2.88 Å, 2 S at 3.85 Å, 2 S at 4.82 Å, 2 Nb at 5.78 Å and 2 S at 6.74 Å beneath it as cut"}, "method": {"name": "r²SCAN on a slab", "program": "dft", "known_error": "In our r²SCAN tests on four faces of Fe and Ni, work functions were 0.25 to 1.0 eV too low, and Fe's mean surface energy matched measurement; other magnets' are untested."}, "notes": ["The slab was started in the crystal's magnetic order, and no other was tried at the face.", "The surface stress is rough: in our test on one face of a metal, it went from 0.8 to 1.9 N/m with the mesh and the thickness.", "The moments are sizes, for each element's outermost atoms, however deep those lie. Each is within a sphere whose radius is about 0.4 of its atom's shortest bond, so a change in that bond at the face changes the value by that alone.", "The cut leaves half of one plane on each side, and a face that ends in a whole plane can have very different values.", "The cut breaks 9.8 Nb–Nb (3.36 to 3.46 Å) and 9.8 Nb–S (2.50 Å) bonds per nm², for the two new faces together.", "The slab is bare and stoichiometric. A learned potential (PET-OMat) chose its cut and starting positions, from which r²SCAN relaxed it. A reconstruction may have been missed, and no other thickness was tried.", "The remaining notes are on the crystal's structure and ground state.", "Without a U, r²SCAN can turn an insulating sulfide or selenide with moments into a metal, as r²SCAN did GaV₄S₈ in our tests, though most such metals had no gap in HSE06 either.", "r²SCAN can give a metal moments that are too large, or that the real one lacks, and can choose the wrong order."], "caution": "The crystal's structure or ground state is in some doubt; see the notes after the results.", "values": {"surface_energy_J_per_m2": 1.16, "work_function_eV": 4.2, "tensile_surface_stress_averaged_over_directions_N_per_m": 0.6, "outer_atoms_move_out_from_slab_middle_A": {"Nb": -0.29}, "moment_within_spheres_of_topmost_atoms_μB": {"Fe": 3.41}, "their_moment_within_spheres_in_the_crystal_μB": {"Fe": 3.5}}, "structure": {"cell": {"a": 6.707, "c": 12.121}, "sites": [["Fe", "2a", 0, 0, 0], ["Nb", "2b", 0, 0, 0.25], ["Nb", "6h", 0.4946, 0.9892, 0.25], ["S", "4f", "1/3", "2/3", 0.1196], ["S", "12k", 0.1676, 0.3352, 0.6221]], "relaxed_in": "r²SCAN", "starting_structure": "a calculated one from the Materials Project", "slab": {"atoms": 52, "thickness_A": 11.6, "surface_cell": {"a": 6.7, "b": 12.12, "gamma": 90.0}}}, "ground_state": {"method": "r²SCAN", "program": "dft", "energy_above_hull_meV_per_atom": 0, "magnetic_order": "antiferromagnetic"}, "notes_on_the_results": {"notes": ["The remaining notes are on the crystal's structure and ground state.", "Learned potentials relaxed some other structures of this formula and put them higher, and DFT didn't calculate them, so one may still be lower."]}, "run_times": {"this_property": ["The learned potential PET-OMat, first guess at the structure, which DFT may not use (52 atoms): 11 s on 4 vCPUs (AMD EPYC).", "The learned potential PET-OMat, screening and relaxations of candidate slabs, 5 runs: from 10 s (at most 96 atoms) to 7.4 min (at most 156 atoms, 6 faces) on 16 vCPUs (AMD EPYC), summing to 13 min.", "r²SCAN relaxation in a fixed cell, 5 runs (spin-polarised, cell with vacuum): from 3.7 min (52 atoms, 18 k-points, 9 steps) to 43 min (104 atoms, 9 k-points, 15 steps) on 16 vCPUs (AMD EPYC), summing to 78 min.", "r²SCAN single point, 8 runs (spin-polarised): from 2.5 min (52 atoms, 45 k-points, cell with vacuum) to 24 min (104 atoms, 20 k-points, cell with vacuum) on 16 vCPUs (AMD EPYC), summing to 59 min.", "Together these used 40 vCPU-hours.", "These runs were for 5 cuts of its faces together."]}}